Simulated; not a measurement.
{"formula": "YPd6Si4", "space_group": "P-6m2", "property": "orbital make-up of the electronic states", "method": {"name": "r²SCAN, with Löwdin's projections of the states", "program": "our DFT code", "known_error": "In our tests on 61 crystals, our DFT code and VASP agreed within 0.05 eV on a centre and 1 point on a share nine times in ten, but another choice of orbitals often changes a share by 10 to 60% of itself, and typically moves a centre by 0.1 eV, or by 0.3 for an early metal's d and 0.7 for a metal's p."}, "notes": ["Our DFT code projects the states on free atoms' orbitals, made orthogonal by Löwdin's method, and our own script averages over energy, so counts and shares are approximate.", "A shell's centre is the mean energy of the middle 80% of its filled states, over all its element's atoms, and its marks are the means around their 10% and 90% points. Its count includes its share of the bonds, so a formally empty shell has one too.", "Energies are from the Fermi level, and states are counted down to −12 eV, or −17 for Y 4d and Si 3p. A shell may have gaps between its marks, so its centre is a mean and needn't be a level. Weight in a distant band can pull a mark far out, and the centre too.", "Densities of states are of both spins, and are converged to about 5%, except beside narrow peaks and in dips. Those at the Fermi level are averaged over about 0.1 eV, so beside a steep edge they take in its tail.", "The rest of the states lies in shells that aren't named, such as most elements' outer s, or in no orbital, as between the atoms. Most metals' empty p shells aren't projected on, so their neighbours' counts and shares take in part of that weight.", "The d shell of Y is wide enough to take in part of the neighbours' states, so its weight in the filled states and at the Fermi level can be too high."], "values": {"filled_shells": {"Y 4d": {"electrons_per_atom": 2.1, "centre_eV": -2.98, "lower_mark_eV": -7.8, "upper_mark_eV": -0.4}, "Pd 4d": {"electrons_per_atom": 9.2, "centre_eV": -4.25, "lower_mark_eV": -6.3, "upper_mark_eV": -2.4}, "Si 3p": {"electrons_per_atom": 2.8, "centre_eV": -4.36, "lower_mark_eV": -7.1, "upper_mark_eV": -0.9}}, "states_at_the_fermi_level_per_eV_per_atom": 0.37, "mean_states_per_eV_per_atom_in_ranges_from_the_fermi_level": {"−1.5 to 0 eV": 0.35, "−0.3 to 0 eV": 0.27, "0 to 0.3 eV": 0.53, "0 to 1.5 eV": 0.34}, "shares_at_the_fermi_level_percent": {"Pd 4d": 35, "Si 3p": 35, "Y 4d": 17, "the rest": 13}, "states_at_the_fermi_level_per_eV_per_atom_of_its_element": {"Y 4d": 0.72, "Pd 4d": 0.24, "Si 3p": 0.36}}, "structure": {"cell": {"a": 7.089, "c": 3.864}, "sites": [["Y", "1a", 0, 0, 0], ["Pd", "3j", 0.534, 0.466, 0], ["Pd", "3k", 0.198, 0.802, 0.5], ["Si", "1c", "1/3", "2/3", 0], ["Si", "3k", 0.8072, 0.1928, 0.5]], "relaxed_in": "r²SCAN", "starting_structure": "a calculated one from the Alexandria database"}, "ground_state": {"method": "r²SCAN", "program": "our DFT code", "energy_above_hull_meV_per_atom": 14, "magnetic_order": "none"}, "notes_on_the_results": {"notes": ["Within 1.5 eV of the Fermi level the density of states, per eV and atom and averaged over about 0.1 eV, is highest (0.57) at +0.10 eV. It stays above half of that from −0.08 to +0.62 eV. Within 1.5 eV of the Fermi level it is lowest (0.22) at +1.00 eV."]}, "run_times": {"this_property": ["Our DFT code, r²SCAN single point with density of states (11 atoms, 324 k-points, 2,057-point k-mesh for the density of states): 27 s on 16 vCPUs (AMD EPYC)."]}}